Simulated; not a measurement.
{"material": "amorphous Sb₃₀Ge₇Se₅₆S₇", "nominal_atomic_percent": {"Ge": 7.0, "S": 7.0, "Sb": 30.0, "Se": 56.0}, "how_its_cells_were_made": "A learned potential (a NEP) cooled 6 melts of about 100 atoms (starting temperature 1200 K) at 0.7 K/ps, under 0.3 GPa, and another, PET-MAD, annealed them. VASP, in r²SCAN+rVV10 without spin, then relaxed each glass's atoms and volume at 0 K. The melts were cooled under a load, which was chosen to bring six trial glasses near their measured densities. So fast a quench leaves more disorder than a real glass has, and the composition may really crystallise or unmix.", "cell": "Number 6 of 6. One cell's values scatter about the glass's.", "atoms_in_the_cell": {"Ge": 7, "S": 7, "Sb": 30, "Se": 56}, "structure": {"method": "A learned potential's quench, last relaxed in r²SCAN+rVV10 by our DFT code.", "cubic_cell_side_angstrom": 14.336, "positions_angstrom": {"Ge": [[3.3, 7.76, 11.44], [4.42, 3.79, 7.3], [12.09, 4.41, 9.57], [8.83, 10.1, 10.25], [14.28, 10.83, 0.66], [0.22, 9.03, 7.54], [3.71, 3.94, 0.84]], "S": [[13.98, 2.51, 12.73], [3.37, 1.06, 10.16], [9.08, 8.07, 11.19], [12.24, 13.84, 8.31], [4.32, 4.34, 9.46], [12.8, 9.32, 6.2], [3.99, 14.26, 1.96]], "Sb": [[6.57, 6.36, 8.67], [9.08, 4.97, 6.76], [3.28, 14.19, 12.3], [4.9, 1.33, 3.68], [10.28, 6.32, 2.1], [7.11, 2.57, 0.11], [10.62, 0.11, 4.18], [2.18, 12.67, 9.25], [10.37, 10.4, 2.28], [8.2, 8.3, 13.48], [13.98, 8.33, 4.26], [13.75, 12.85, 6.56], [13.31, 0.59, 14.16], [5.89, 12.22, 8.79], [12.03, 1.8, 7.26], [9.55, 12.84, 7.56], [14.24, 8.35, 12.72], [3.54, 9.79, 2.76], [2.23, 5.19, 4.45], [3.86, 12.82, 5.45], [13.45, 1.19, 10.66], [8.77, 0.18, 12.06], [1.66, 6.04, 9.09], [7.22, 8.46, 4.42], [1.38, 13.64, 2.38], [11.22, 4.02, 13.23], [5.28, 7.12, 0.63], [12.78, 3.46, 2.49], [5.63, 2.18, 9.92], [7.13, 12.83, 1.57]], "Se": [[5.32, 11.25, 3.96], [13.14, 0.68, 4.8], [11.2, 7.88, 3.96], [10.56, 4.15, 3.58], [7.32, 10.76, 13.24], [3.76, 11.12, 7.43], [8.44, 2.84, 12.19], [2.08, 11.96, 0.52], [9.26, 11.51, 12.15], [2.83, 6.14, 0.79], [0.08, 11.08, 8.82], [13.09, 10.73, 12.97], [11.33, 1.73, 1.08], [3.5, 8.05, 9.11], [14.02, 5.68, 4.53], [12.67, 5.46, 0.73], [9.62, 1.4, 6.29], [10.95, 2.3, 9.83], [10.65, 8.62, 0.22], [9.08, 5.17, 0.0], [2.2, 3.56, 6.5], [6.55, 9.89, 9.64], [1.88, 5.85, 11.69], [11.87, 13.95, 12.27], [5.58, 1.72, 7.35], [1.66, 2.76, 1.19], [7.4, 0.58, 3.15], [4.81, 7.65, 3.59], [1.9, 2.71, 3.56], [1.63, 11.99, 4.42], [5.63, 5.54, 6.31], [5.28, 3.77, 2.61], [2.06, 9.65, 12.15], [0.91, 13.35, 11.56], [11.64, 5.1, 7.34], [11.66, 5.86, 11.36], [9.71, 12.8, 1.18], [1.38, 0.05, 7.42], [13.84, 7.55, 9.22], [0.32, 8.51, 1.03], [7.82, 9.83, 2.25], [4.48, 12.11, 11.34], [4.69, 9.62, 0.41], [10.41, 10.46, 8.59], [5.45, 7.24, 12.26], [7.18, 12.24, 6.52], [13.25, 12.01, 2.38], [6.6, 0.02, 13.6], [7.63, 14.17, 9.73], [8.57, 7.46, 7.33], [14.3, 3.63, 9.31], [4.97, 3.45, 13.22], [7.91, 6.2, 3.3], [8.15, 4.3, 9.12], [1.95, 8.38, 6.08], [10.6, 12.05, 5.24]]}}, "density": {"method": "The volume that VASP's r²SCAN+rVV10 gave after the learned potential's quench.", "known_error": "It was about 4% under the measured density in 32 chalcogenide glasses and films.", "g_per_cm3": 4.96}, "thermal_conductivity": {"method": "Calculated by the harmonic theory of Allen and Feldman, in r²SCAN+rVV10 without spin, by our plane-wave PAW DFT code. That relaxed the cell's atoms again at its volume, to 0.003 eV/Å, and found its force constants by perturbation theory, at 300 eV and Γ. They were interpolated to 4×4×4 wavevectors. The long-ranged forces of the Born charges are left out in this cell, where the filled and empty levels at that k-point, which may be a defect's, lie within 0.5 eV, and the levels there are smeared by 0.05 eV. A mode's diffusivity sums its couplings to the others by the heat flux, and we gave that sum's delta function a Gaussian's standard deviation of 0.37 meV, which is four spacings of the lower half of the modes. The modes have Bose–Einstein statistics, and the structure is frozen at every temperature. Anharmonicity, the long free paths of sound waves, any electrons' heat and a film's interfaces are left out.", "known_error": "It usually reads low, and it failed its check on changes. For about 35 chalcogenide glasses and films at room temperature, it gave a median of about 0.75 of the measured value, and 0.6 to 1.15 for eight in ten. Most bulk selenides read about 0.7, as did Ge₂Sb₂Te₅, the best-measured film, while one laboratory's films and two Te-rich glasses mostly read high. It followed the changes among bulk Ge–Ga–Se glasses, but among like tellurides it did worse than assuming none. Other temperatures are unchecked, and many such glasses soften or crystallise below 600 K.", "at_300_k_w_per_m_k": 0.16, "along_x_y_and_z_at_300_k_w_per_m_k": [0.165, 0.164, 0.15], "by_temperature_w_per_m_k": {"100 K": 0.144, "150 K": 0.153, "200 K": 0.157, "250 K": 0.159, "300 K": 0.16, "400 K": 0.161, "500 K": 0.161, "600 K": 0.162}}, "run_times": ["r²SCAN+rVV10 relaxation, perturbation theory and Allen–Feldman sums in our DFT code (100 atoms): 832 s on 16 vCPUs (AMD EPYC)."]}